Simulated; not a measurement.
{"formula": "AgSbS2", "space_group": "C2/c", "property": "point defect", "of": {"defect": "S vacancy", "site": ["S", "8f", 0.1439, 0.1522, 0.699]}, "method": {"name": "r²SCAN supercell at one k-point, searched from several starting structures in PBEsol, corrected for its size, and set against HSE06's band edges", "program": "VASP 6.6.1, with our DFT code for the band edges and the permittivity, and pydefect 0.10.1 for the correction", "known_error": "Seven anion vacancies' levels were 0.6 eV from measured ones on average; formation energies were 0.5 eV off for Schottky and Frenkel pairs, nearly all in halides, and a like calculation of neutral oxygen vacancies was 0.8 eV off."}, "notes": ["The remaining notes are on the crystal's structure and ground state.", "r²SCAN puts Cu's and Ag's filled d levels too high, so such a compound's gap is typically 0.6 to 1.1 eV too narrow, and can close."], "caution": "Some of these results are doubtful; see the notes after them.", "values": {"host_band_gap_eV": 2.12, "stable_charges": [2, 0], "further_charges_may_be_stable": true, "transition_levels": [{"charges": "+2/0", "above_valence_band_eV": 0.72, "below_conduction_band_eV": 1.4}], "formation_energy_with_fermi_level_at_valence_band_top_eV": {"+2": -0.52, "+1": 0.4, "0": 0.91}, "formation_energy_with_fermi_level_in_mid_gap_eV": 0.91, "growth_for_these_energies": {"favours_the_defect": "most", "chemical_potentials_from_elements_at_0_K_eV": {"S": -0.53}, "in_equilibrium_with": ["elemental Ag", "elemental Sb"]}, "opposite_growth": {"chemical_potentials_from_elements_at_0_K_eV": {"S": 0.0}, "in_equilibrium_with": ["elemental S"], "adds_to_formation_energy_eV": 0.53}}, "structure": {"cell": {"a": 12.796, "b": 4.627, "c": 13.274, "beta": 98.65}, "sites": [["Ag", "4a", 0, 0, 0], ["Ag", "4e", 0, 0.4918, 0.25], ["Sb", "8f", 0.2451, 0.0244, 0.8722], ["S", "8f", 0.1087, 0.3075, 0.4142], ["S", "8f", 0.1439, 0.1522, 0.699]], "relaxed_in": "r²SCAN", "starting_structure": "a measured one from the Crystallography Open Database"}, "ground_state": {"method": "r²SCAN", "program": "our DFT code", "energy_above_hull_meV_per_atom": 0, "magnetic_order": "none"}, "notes_on_the_results": {"notes": ["Charges from +2 to 0 were calculated, in a supercell of 80 atoms whose images lie 12.8 Å apart. There, at one mean-value k-point, away from Γ, VASP relaxed eight defect structures with PBEsol, and then, with r²SCAN, the best at each charge that the defect held. A relaxation stops, often at its first step in the second functional, once it is predicted to gain under 4 meV more in the first or 8 meV in the second, and that gain is counted. One that runs out of steps may have up to 50 meV left. The size correction (after Kumagai and Oba) uses a static permittivity of 11 to 21 by axis. Of two sites it is on the one that is lowest at a charge of +2, by 0.31 eV in PBEsol. Its other charges were started only there, and on another site its levels may differ.", "Aligned by the mean electrostatic potential, HSE06's valence-band top lies 0.39 eV below r²SCAN's, and its conduction-band bottom 0.14 eV above r²SCAN's, whose gap is 1.59 eV with the supercell's settings. These values leave out spin–orbit coupling, which narrows the ground state's gap by 0.03 eV. Unless it is said below, a deep level stays put while those edges move, so its depth changes by that edge's shift.", "The level (+2/0) takes more than one electron at once (negative U), and there the charge +1 lies 0.20 eV higher.", "At a charge of +2, its 2 nearest Sb (at first 2.51 to 2.53 Å away) move about 0.7 Å outwards, and its nearest Ag (at first 2.63 Å away) moves about 0.45 Å outwards. At a charge of 0, its 2 nearest Sb (at first 2.51 to 2.53 Å away) move by up to 0.8 Å inwards, and its nearest Ag (at first 2.63 Å away) moves about 0.45 Å outwards.", "At a charge of +2 the defect can capture an electron from the conduction-band bottom, which frees 1.20 eV. Its luminescence isn't settled, since with the atoms held the charge of +1 didn't stay on the defect, so these numbers are only for information. The atoms then move, by 17.4 amu^½ Å in mass-weighted distance, and give 0.82 eV to phonons, so the emission peaks at 0.38 eV. Of that relaxation, 0.08 eV is the correction for the cell's size, mostly for the ions' polarisation beyond it. The motion and its forces are only those within the cell. By the forces that set off that motion, the phonons' mean energy is 10 meV, and so the Huang–Rhys factor is 84. That makes the band 0.21 eV wide at half its height in the cold, and 0.49 eV at 300 K. The two states' parabolas cross 0.04 eV up, which is the classical barrier to capture without light. Any error in HSE06's gap passes into these energies. This capture is at the level (+2/+1), 0.92 eV above the valence-band top and 1.20 eV below the conduction-band bottom. That isn't among the levels above, since the state at a charge of +1 misses being stable by 0.20 eV where it comes nearest. In that state, with one unpaired electron and 63% of the atoms' spin on one Sb, its 2 nearest Sb (at first 2.51 to 2.53 Å away) move by up to 0.6 Å outwards and 0.2 Å inwards, and its nearest Ag (at first 2.63 Å away) moves about 0.45 Å outwards.", "No run was made at a negative charge, since the search stops where PBEsol shows no level of the defect's own for more electrons, so such a state isn't ruled out.", "With the Fermi level at the conduction-band bottom, Sb on S's site and a distant vacancy of Sb together cost 2.0 eV less, so there this vacancy may turn into such a pair. A separate search, for the crystal's doping limits, found this defect lower, with a formation energy at the valence-band top of 2.68 eV at a charge of −1 and 4.23 eV at −2, though perhaps on another site. So a stable charge or a level may be missing or wrong here.", "With the Fermi level less than 0.26 eV above the valence-band top its energy is below zero, so it would form until it had pushed the Fermi level back.", "The remaining notes are on the crystal's structure and ground state.", "Learned potentials relaxed some other structures of this formula and put them higher, and DFT didn't calculate them, so one may still be lower."]}, "run_times": {"this_property": ["Our DFT code, r²SCAN single point (16 atoms, 30 k-points): 12 s on 4 vCPUs (AMD EPYC).", "Our DFT code, HSE06 single point with band energies (16 atoms, 30 k-points, bands at 4 k-points): 2.3 min on 16 vCPUs (AMD EPYC).", "Our DFT code, r²SCAN single point with band energies (16 atoms, 60 k-points, bands at 4 k-points): 20 s on 4 vCPUs (AMD EPYC).", "Our DFT code, r²SCAN DFPT Γ-point phonons, permittivity and Born charges with their ground state (16 atoms, 40 k-points, further k-points of its own for the field's response): 3.3 min on 16 vCPUs (AMD EPYC).", "pydefect, finite-size charge corrections, 9 runs: 2 to 4 s each on 4 vCPUs (AMD EPYC), summing to 27 s.", "Its runs, timed or not, include those on the perfect crystal, and any on an element, but not those behind its hull of competing phases."]}}